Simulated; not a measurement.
{"step": "Si2H6* → 2 SiH3*", "covered_by": "acac*, 3 in the cell, or 1.6 a nm²", "abbreviations": {"acac": "acetylacetonate, C5H7O2"}, "face": "Ir(211)", "about": "Part of a network of reactions for the thermal atomic layer deposition of Ir on itself. The slab was cut from the crystal at rev-vdW-DF2's lattice (a = 3.859 Å), and is 8.5 Å thick, with its lowest 50% of atoms held. It has (111) terraces three atoms wide, between (100) steps. In rev-vdW-DF2's tests of this slab with Cl, CO and an adatom, a finer k-mesh than the energies' moved an energy of adsorption by up to 0.008 eV (0.4%), a wider cell (where the site was the same) by 0.009 eV (0.5%), and more held layers by 0.02 eV (1.2%), where the percentages are of those energies' mean size.", "method": "Plane-wave PAW DFT in our DFT code. rev-vdW-DF2 made the structures and vibrations, from starts that learned potentials proposed, and r²SCAN+rVV10, optB88-vdW and RPBE are single points on those structures. optB88-vdW is close kin to rev-vdW-DF2, so their agreement shows little. RPBE has no dispersion, so it binds large fragments too weakly, to the slab and to each other. A star marks what is adsorbed. Energies are electronic, with no zero-point energy unless they say so. PET-MAD ran with D3 dispersion. The slab is Ir120, with its lowest 60 atoms held, in a cell of 1.82 nm² by 27.5 Å, with a dipole correction. Its k-mesh is 2×2 shifted for structures and 2×2 shifted for energies, which are extrapolated from a Gaussian smearing of 0.2 eV. Each energy had a search for lower electronic states. rev-vdW-DF2's also tested for a magnet, and the other methods have spin only where it found one. In a bond or a structure the slab's atoms are marked (s) and the layer's (l), and z is from the slab's highest atom under the layer alone. Atoms count as bonded within 1.22 times the sum of their covalent radii plus 0.1 Å, and hollows of different stacking aren't told apart. Wavenumbers are with the slab held still, so by the reduced mass the stretch of a bond to one of its atoms is too low, by up to about half where that atom is much the lighter. The layer is held still too, so the stretch of a heavy atom's bond to one of its light atoms can be several times too low. The layer's copies are spectators, and whatever the equation names is added to them. Every structure has that same count, which stay whole on the slab but are arranged anew, and its energy is taken against the layer alone, as its own search arranged it, which needn't be the lowest way. What is added can squeeze the spectators into the rest of a small cell, which can cost more than on a wide face at this coverage. Only a metal atom that is added, bare or in a complex, may bond to spectators, and not if one of its ligands is their like. Any other bond to one counts as another species, and so as another step. Whether such a layer would form, or last at a process's temperature, isn't tested here. Each reactant and product is at its lowest found, in a cell of its own with the whole layer. But Si2H6* was sought by landing the free molecule, so a lower form may lie behind a barrier. A path may pass through such a form, and the values still count from the given one.", "the_layer_alone_in_rev-vdW-DF2": {"copies_by_their_bonds": {"C to 1 Ir (×2); O to 1 Ir (×2)": 2, "C to 1 Ir (×3); O to 1 Ir (×2)": 1}}, "search": "The learned potential PET-MAD began 36 scans and 80 guesses with the bonds half made, and refined the lowest.", "known_errors": ["Against 15 barriers of small molecules on Ru, Rh, Ir and NiAl, derived from measurements (three are those of functionals that match molecular beams, one of them RPBE), the mean absolute error was 0.41 eV (46% of the mean size) in rev-vdW-DF2, 0.50 (55%) in r²SCAN+rVV10, 0.35 (39%) in optB88-vdW and 0.16 (18%) in RPBE. On average rev-vdW-DF2 put the 7 from the gas 0.56 eV (77%) too low, the 5 splittings on the surface 0.29 eV (31%) too low and the 3 recombinations 0.28 eV (22%) too high. In rev-vdW-DF2, 29 differences between them of over 0.2 eV (0.87 on average) were 58% off, and 86% had the right sign. So rev-vdW-DF2 missed our pass mark (0.2 eV and 25%, with differences under 50% off and 85% right in sign). RPBE met it. Trends between faces are barely tested. No measured case had a halogen, a precursor or a large ligand, or was on Mo or a silicide.", "That check is of clean faces. Among spectators only two values were checked, water's binding among O on Ru and CO's barrier to burning among O on Rh (with 0.44 of a layer, against the measured 0.5), and the mean absolute error was 0.18 eV (20% of the mean size) in rev-vdW-DF2, 0.33 (37%) in r²SCAN+rVV10, 0.18 (21%) in optB88-vdW and 0.27 (30%) in RPBE. These are too few for a pass.", "A lower arrangement may exist. A fragment that is no step's reactant has seldom had such a start.", "Of 161 random states and tops on covered faces, a search twice as long from another seed found one lower by over 0.1 eV for 29 (18%), by 1.12 eV at most, and only a higher one for 25. It found one for 1 of the 2 that had none.", "In 14 random cases with no spin in the narrower cells, VASP's r²SCAN+rVV10 gave the saddles' heights over their two ends within 0.008 eV of this program's on average (1.0% of their mean size), and 0.04 eV at worst."], "outcome": "Its barrier is unknown, which doesn't show that the step is slow. The search with the potential found no path from these reactants to these products. That may mean that the layer leaves it no room or reacts with it, or only that the search failed.", "reaction_energy_eV": {"covered": {"rev-vdW-DF2": -3.84, "r²SCAN+rVV10": -4.37, "optB88-vdW": -3.56, "RPBE": -3.96, "range": "0.81 eV, 21% of their mean size (0.81 eV without RPBE)", "signs": "agree"}}, "doubts": ["Some of these results are doubtful; see the notes after them."], "notes_on_the_results": {"doubts": ["On PET-MAD 42 of 56 starts of Si2H6* broke up, so it may split where it reaches the slab, as most of those starts put it in a ready hole in the layer. Its state is only the lowest that stayed whole.", "In rev-vdW-DF2 1 of 4 starts of SiH3* didn't stay as they were. The lowest of those became SiH2* + H*, 0.02 eV above the given state, which may be short-lived."]}, "run_times": ["a search for a fragment's layers with the learned potential PET-MAD (260 atoms): 10,130 s on 16 vCPUs (AMD EPYC).", "anneals by molecular dynamics, and relaxations with a learned potential, and not DFT (162 atoms): 131 s on one shared H100.", "relaxations with a learned potential, and not DFT (162 atoms): 2 s on one shared H100.", "rev-vdW-DF2 relaxation of a slab in our DFT code, 4 runs (162 atoms): 926 to 1,694 s each on 16 vCPUs (AMD EPYC).", "rev-vdW-DF2 single point on a slab in our DFT code, with a search for lower electronic states (162 atoms): 1,065 s on 16 vCPUs (AMD EPYC).", "a search for a fragment's poses with the learned potential PET-MAD (128 atoms): 726 s on 16 vCPUs (Intel Xeon).", "a search for a fragment's poses among spectators with the learned potential PET-MAD (170 atoms): 1,103 s on 16 vCPUs (AMD EPYC).", "a search for a step's saddles with the learned potential PET-MAD (170 atoms): 3,832 s on 16 vCPUs (AMD EPYC)."]}